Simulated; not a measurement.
{"formula": "CuAl2", "space_group": "I4/mcm", "property": "the elastic constants, and the bulk, shear and Young's moduli", "method": {"name": "small strains, starting from the crystal as relaxed in optB86b-vdW", "program": "VASP 6.6.1", "run_in": "optB86b-vdW", "as_run": ["VASP strained the relaxed crystal, in optB86b-vdW."], "in_general": "The cell is strained slightly along each independent direction, its atoms are relaxed, and the elastic constants are read from the stresses, in the ground state's own method and magnetic order. The moduli are Hill's means for a dense polycrystal at 0 K. They say how a perfect crystal gives at first, and nothing of when it yields or breaks. Our DFT code, VASP or ABINIT gives the forces and stresses, and our own scripts fit the constants to them. Outside our DFT code they also relax the atoms, and they correct VASP's stress for its cutoff."}, "notes": ["VASP strained the relaxed crystal, in optB86b-vdW."], "values": {"bulk_modulus_in_GPa": 101, "shear_modulus_in_GPa": 40, "Young's_modulus_in_GPa": 106}, "structure": {"cell": {"a": 6.06, "c": 4.817}, "sites": [["Cu", "4a", 0, 0, 0.25], ["Al", "8h", 0.1576, 0.6576, 0]], "relaxed_in": "optB86b-vdW", "starting_structure": "a measured one from the Crystallography Open Database"}, "notes_on_the_results": {"notes": ["Elastic constants in GPa (atoms relaxed under strains of about 2%, x along a and y in the plane of a and b): C₁₁ = 179, C₁₂ = 65.2, C₁₃ = 57.6, C₃₃ = 192, C₄₄ = 23.8, C₆₆ = 46.6.", "A polycrystal, by Hill's mean: bulk modulus 101 GPa, shear modulus 39.8 GPa, Young's modulus 106 GPa, Poisson's ratio 0.33."]}, "run_times": {"this_calculation": ["The learned potential PET-OMat, finite-difference Hessian to precondition DFT's relaxation, 4 runs (6 atoms): 15 s each on 4 vCPUs (AMD EPYC), summing to 60 s.", "VASP, optB86b-vdW relaxation in a fixed cell for the elastic constants, 4 runs (6 atoms, 14×14×14 k-mesh, 3 steps): 3.0 to 8.1 min each on 16 vCPUs (AMD EPYC), summing to 23 min.", "Together these used 6.2 vCPU-hours."]}}